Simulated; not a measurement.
{"formula": "MnCrVO4", "space_group": "Imma", "property": "a calculation that gave no result", "of": {"calculation": "magnetocrystalline anisotropy", "settings": {"functional": "r2SCAN", "self-consistent": false}}, "method": {"name": "magnetocrystalline anisotropy, for the crystal as relaxed in r²SCAN+U (U = 1.7 eV on Mn, 1 eV on Cr and 1 eV on V)", "program": "dft"}, "notes": ["The remaining notes are on the crystal's structure and ground state.", "In our tests on oxides, the gap in r²SCAN with a U missed measured ones by 0.5 eV on average, and was about as often too wide as too narrow.", "r²SCAN+U can choose the wrong magnetic order, or give one to a crystal that really has none."], "caution": "The crystal's structure or ground state is in some doubt; see the notes after the results.", "structure": {"cell": {"a": 5.98, "b": 6.005, "c": 8.527}, "sites": [["Mn", "4e", 0, 0.25, 0.6256], ["Cr", "4a", 0, 0, 0], ["V", "4c", 0.25, 0.25, 0.25], ["O", "8h", 0, 0.0254, 0.235], ["O", "8i", 0.2211, 0.25, 0.0106]], "relaxed_in": "r²SCAN+U (U = 1.7 eV on Mn, 1 eV on Cr and 1 eV on V)", "starting_structure": "a guess, made by putting other elements into another crystal's structure, and relaxing or resizing it with learned potentials"}, "ground_state": {"method": "r²SCAN+U", "program": "dft", "energy_above_hull_meV_per_atom": 5, "magnetic_order": "ferrimagnetic", "kind_of_order_is_decided_in_this_method": false}, "notes_on_the_results": {"notes": ["The anisotropy is not settled, since the spins' response to spin–orbit coupling comes out unstable. An unstable response may be the method's fault, or the calculated collinear order may be no minimum.", "The remaining notes are on the crystal's structure and ground state.", "The magnetic order is undecided, since the lowest states are too close to rank with confidence."]}, "run_times": {"this_calculation": ["r²SCAN single point with force-theorem magnetic anisotropy, stopped by an error, 3 runs (14 atoms, 4×4×4 k-mesh, spin-polarised): 30 to 97 s each on 16 vCPUs (AMD EPYC), summing to 2.7 min."]}}